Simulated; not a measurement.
{"formula": "MoPdP2", "space_group": "P6_3/mmc", "property": "electric field gradients and quadrupole couplings", "method": {"name": "r²SCAN", "program": "dft", "known_error": "In our tests on 74 crystals, 83 quadrupole couplings of various elements lay typically 10% from the measured ones, and within 25% four times in five, though small ones can be far off."}, "notes": ["The gradients are for atoms at rest. Vzz is the tensor's principal value of largest size. A coupling is the size of eQVzz/h, for the isotope's tabulated quadrupole moment Q (Stone, IAEA, INDC(NDS)-0833, 2021)."], "caution": "Some of these results are doubtful; see the notes after them.", "values": {"sites": {"Mo": {"Vzz_1e21_V_per_m2": 0.31, "asymmetry": 0.0, "Vzz_axis": "along c", "isotope": "95Mo", "quadrupole_coupling_size_MHz": 0.166, "highest_NQR_line_MHz": 0.05}, "Pd": {"Vzz_1e21_V_per_m2": null}, "P": {"Vzz_1e21_V_per_m2": 2.22, "asymmetry": 0.0}}}, "structure": {"cell": {"a": 3.424, "c": 11.867}, "sites": [["Mo", "2b", 0, 0, 0.25], ["Pd", "2a", 0, 0, 0], ["P", "4f", "1/3", "2/3", 0.1276]], "relaxed_in": "r²SCAN", "starting_structure": "a calculated one from the Alexandria database"}, "ground_state": {"method": "r²SCAN", "program": "dft", "energy_above_hull_meV_per_atom": 76, "magnetic_order": "none"}, "notes_on_the_results": {"notes": ["In 10²¹ V/m², Vzz comes out as −4.21 (asymmetry 0.00) at Pd. That isn't given as a value, since it's what is left of large parts that cancel, on which our codes have disagreed.", "By Löwdin's projections, Mo's d orbitals hold 5.41 electrons, and dxy + dx²−y² − (dxz + dyz)/2 − dz² is +0.15, with z along the axis of Vzz. These counts move charge from anions to cations, so they compare only between sites with like neighbours, and to about 0.03 electron. A positive imbalance makes Vzz more positive, but uneven p orbitals, which aren't counted, often outweigh it.", "At P, a coarser mesh of k-points may change the gradient by up to a quarter, or by 0.04 × 10²¹ V/m² where it is small."]}, "run_times": {"this_property": ["r²SCAN single point with electric field gradients (8 atoms, 4,032 k-points): 7 s on 16 vCPUs (AMD EPYC).", "r²SCAN single point with electric field gradients (8 atoms, 2,166 k-points): 13 s on 4 vCPUs (AMD EPYC).", "r²SCAN single point (8 atoms, 1,125 k-points): 15 s on 4 vCPUs (AMD EPYC).", "Together these used 3.7 vCPU-minutes."]}}